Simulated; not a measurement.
{"material": "Ag(001) on Ru-ended RuSi(111) (caesium chloride structure)", "family": "metal films on silicides and a germanide", "design": {"metal": "Ag(001)", "substrate": "RuSi(111):Ru"}, "interface": "Ag(001) on Ru-ended RuSi(111) (caesium chloride structure)", "metal_structure": "fcc", "model": "A clean film on a clean face, at 0 K. It is strained to a common cell with at least six of its atoms to a layer, and never to a smaller one or a multiple of that, even where the two lattices match, so it usually meets the face at many different sites. The work of adhesion is the work to part them, or twice the metal's surface energy if that is less. The contact angle follows from it by the Young–Dupré equation.", "method": "r²SCAN+rVV10 with PAW at 450 eV, in the DFT code. The learned potential PET-MAD searched for the face's reconstruction and the film's placing, and DFT relaxed the lowest that it found, with the ceramic's lower half held and the film's outer layers rigid. There is no dipole correction. Each material's crystal and surface energy, and an insulator's band edges, were calculated once beforehand, and aren't among this design's timed runs.", "check_against_measurements": {"summary": "No measurement of wetting was found for these crystals, so the values are unchecked. On insulating oxides and halides, the same method's changes were 0.73 J/m² off, against 0.84 for predicting none.", "properties": {}}, "known_limit": "The work to part is the strained film's, while the metal's surface energy is the unstrained one. The contact angle, the cap on the work of adhesion and any interface energy therefore mix the two, and may be biased where the strain changes the film's area by over 5%, as it does in this cell. The size of that bias wasn't calculated.", "warnings": ["This face's ending names its highest atoms, or an ionic crystal's highest cation, which needn't make up its whole outer plane."], "caution": "Some of these results are doubtful; see the notes after them.", "work_of_adhesion_J_per_m2": 2.45, "work_to_part_J_per_m2": 2.45, "work_to_part_before_sides_relax_J_per_m2": 2.84, "work_to_part_by_PET_MAD_J_per_m2": 2.07, "given_back_as_sides_relax_J_per_m2": {"film": 0.35, "ceramic": 0.04}, "contact_angle_degrees": 27, "metal_surface_energy_J_per_m2": 1.29, "ceramic_surface_energy_mean_of_both_faces_J_per_m2": 2.55, "first_layer_above_highest_ceramic_atom_angstrom": 1.91, "first_layer_to_nearest_ceramic_atom": {"Ag–Ru": {"least_angstrom": 2.62, "mean_angstrom": 2.79, "film_atoms": 15, "film_atoms_near_the_least": 15, "near_means_within_angstrom": 0.35}, "Ag–Si": {"least_angstrom": 2.64, "mean_angstrom": 3.03, "film_atoms": 15, "film_atoms_near_the_least": 8, "near_means_within_angstrom": 0.35}}, "in_the_top_angstrom_of_a_cell_of_the_bare_face": "1 Ru and 1 Si", "area_angstrom2": 117.2, "film_principal_strains": [-0.0112, -0.0486], "angle_as_laid_between_film_shortest_in_plane_bond_and_face_shortest_repeat_degrees": 0.0, "k_mesh": [3, 2, 1], "crystals": ["RuSi is indexed in Pm-3m, with a = 2.908 Å, as DFT relaxed it. It started from the Materials Project's entry mp-381, which PET-MAD relaxed first."], "structure_relaxed_by_PET_MAD": {"cell_angstrom": [[8.225, 0.0, 0.0], [0.0, 14.247, 0.0], [0.0, 0.0, 26.881]], "elements": ["Ru", "Ru", "Ru", "Ru", "Ru", "Ru", "Ru", "Ru", "Si", "Si", "Si", "Si", "Si", "Si", "Si", "Si", "Ru", "Ru", "Ru", "Ru", "Ru", "Ru", "Ru", "Ru", "Si", "Si", "Si", "Si", "Si", "Si", "Si", "Si", "Ru", "Ru", "Ru", "Ru", "Ru", "Ru", "Ru", "Ru", "Si", "Si", "Si", "Si", "Si", "Si", "Si", "Si", "Ru", "Ru", "Ru", "Ru", "Ru", "Ru", "Ru", "Ru", "Si", "Si", "Si", "Si", "Si", "Si", "Si", "Si", "Ru", "Ru", "Ru", "Ru", "Ru", "Ru", "Ru", "Ru", "Si", "Si", "Si", "Si", "Si", "Si", "Si", "Si", "Ag", "Ag", "Ag", "Ag", "Ag", "Ag", "Ag", "Ag", "Ag", "Ag", "Ag", "Ag", "Ag", "Ag", "Ag", "Ag", "Ag", "Ag", "Ag", "Ag", "Ag", "Ag", "Ag", "Ag", "Ag", "Ag", "Ag", "Ag", "Ag", "Ag", "Ag", "Ag", "Ag", "Ag", "Ag", "Ag", "Ag", "Ag", "Ag", "Ag", "Ag", "Ag", "Ag", "Ag", "Ag", "Ag", "Ag", "Ag", "Ag", "Ag", "Ag", "Ag", "Ag", "Ag", "Ag", "Ag", "Ag", "Ag", "Ag", "Ag"], "positions_angstrom": [[4.088, 11.832, 12.908], [8.256, 11.838, 12.903], [6.173, 1.186, 12.85], [4.065, 4.822, 12.87], [2.061, 1.121, 12.869], [8.278, 4.82, 12.87], [6.172, 8.254, 12.842], [2.05, 8.345, 12.839], [8.222, -0.036, 12.2], [4.12, -0.04, 12.201], [2.058, 3.564, 12.253], [8.245, 7.147, 12.21], [6.17, 3.599, 12.197], [4.091, 7.149, 12.215], [2.056, 10.697, 12.232], [6.169, 10.645, 12.28], [2.057, 13.048, 11.192], [6.169, 13.036, 11.21], [4.094, 2.385, 11.221], [2.057, 5.963, 11.167], [0.024, 2.384, 11.221], [6.169, 5.92, 11.173], [4.115, 9.489, 11.193], [-0.005, 9.494, 11.192], [4.114, 11.86, 10.512], [0.0, 11.861, 10.509], [6.17, 1.185, 10.492], [4.108, 4.752, 10.495], [2.057, 1.19, 10.474], [0.004, 4.751, 10.494], [6.168, 8.314, 10.472], [2.055, 8.313, 10.46], [-0.006, 0.002, 9.594], [4.118, 0.002, 9.595], [2.056, 3.564, 9.58], [-0.007, 7.127, 9.569], [6.17, 3.544, 9.591], [4.119, 7.127, 9.569], [2.057, 10.683, 9.58], [6.167, 10.685, 9.58], [2.056, 13.06, 8.771], [6.169, 13.06, 8.771], [4.113, 2.374, 8.771], [2.056, 5.936, 8.771], [0.0, 2.374, 8.771], [6.169, 5.936, 8.771], [4.113, 9.498, 8.771], [0.0, 9.498, 8.771], [4.113, 11.872, 7.965], [0.0, 11.872, 7.965], [6.169, 1.187, 7.965], [4.113, 4.749, 7.965], [2.056, 1.187, 7.965], [0.0, 4.749, 7.965], [6.169, 8.311, 7.965], [2.056, 8.311, 7.965], [0.0, 14.247, 7.002], [4.113, 14.247, 7.002], [2.057, 3.562, 7.002], [0.0, 7.123, 7.002], [6.169, 3.562, 7.002], [4.113, 7.123, 7.002], [2.057, 10.685, 7.002], [6.169, 10.685, 7.002], [2.057, 13.059, 6.351], [6.169, 13.059, 6.351], [4.113, 2.374, 6.351], [2.057, 5.936, 6.351], [0.0, 2.374, 6.351], [6.169, 5.936, 6.351], [4.113, 9.498, 6.351], [0.0, 9.498, 6.351], [4.113, 11.872, 5.5], [0.0, 11.872, 5.5], [6.169, 1.187, 5.5], [4.113, 4.749, 5.5], [2.057, 1.187, 5.5], [0.0, 4.749, 5.5], [6.169, 8.31, 5.5], [2.057, 8.31, 5.5], [10.32, 10.049, 14.953], [10.3, 6.905, 15.085], [10.294, 4.156, 14.992], [10.296, 1.215, 15.531], [10.285, 12.79, 14.69], [7.669, 9.581, 14.784], [7.589, 6.752, 14.885], [6.174, 4.325, 14.73], [8.171, 2.488, 14.299], [7.774, 14.091, 14.801], [12.969, 9.576, 14.824], [13.005, 6.748, 14.876], [12.412, 2.484, 14.299], [12.802, -0.162, 14.8], [14.404, 11.92, 14.753], [11.753, 11.272, 17.012], [11.67, 8.403, 17.125], [11.704, 5.509, 17.136], [11.836, 2.726, 17.191], [11.699, -0.236, 17.325], [8.916, 11.265, 17.026], [8.913, 8.404, 17.119], [8.917, 5.508, 17.142], [8.774, 2.723, 17.198], [8.896, -0.241, 17.321], [6.223, 10.794, 17.211], [6.18, 8.042, 17.031], [6.198, 5.223, 17.244], [6.192, 1.996, 16.387], [6.183, -0.656, 17.12], [10.309, 9.697, 19.343], [10.309, 6.847, 19.343], [10.309, 3.998, 19.343], [10.309, 1.149, 19.343], [10.309, 12.546, 19.343], [7.567, 9.697, 19.343], [7.567, 6.847, 19.343], [7.567, 3.998, 19.343], [7.567, 1.149, 19.343], [7.567, 12.546, 19.343], [13.051, 9.697, 19.343], [13.051, 6.847, 19.343], [13.051, 3.998, 19.343], [13.051, 1.149, 19.343], [13.051, 12.546, 19.343], [11.68, 11.122, 21.381], [11.68, 8.272, 21.381], [11.68, 5.423, 21.381], [11.68, 2.573, 21.381], [11.68, -0.276, 21.381], [8.938, 11.122, 21.381], [8.938, 8.272, 21.381], [8.938, 5.423, 21.381], [8.938, 2.573, 21.381], [8.938, -0.276, 21.381], [6.196, 11.122, 21.381], [6.196, 8.272, 21.381], [6.196, 5.423, 21.381], [6.196, 2.573, 21.381], [6.196, -0.276, 21.381]]}, "structure_relaxed_by_DFT": {"cell_angstrom": [[8.225, 0.0, 0.0], [0.0, 14.247, 0.0], [0.0, 0.0, 26.881]], "elements": ["Ru", "Ru", "Ru", "Ru", "Ru", "Ru", "Ru", "Ru", "Si", "Si", "Si", "Si", "Si", "Si", "Si", "Si", "Ru", "Ru", "Ru", "Ru", "Ru", "Ru", "Ru", "Ru", "Si", "Si", "Si", "Si", "Si", "Si", "Si", "Si", "Ru", "Ru", "Ru", "Ru", "Ru", "Ru", "Ru", "Ru", "Si", "Si", "Si", "Si", "Si", "Si", "Si", "Si", "Ru", "Ru", "Ru", "Ru", "Ru", "Ru", "Ru", "Ru", "Si", "Si", "Si", "Si", "Si", "Si", "Si", "Si", "Ru", "Ru", "Ru", "Ru", "Ru", "Ru", "Ru", "Ru", "Si", "Si", "Si", "Si", "Si", "Si", "Si", "Si", "Ag", "Ag", "Ag", "Ag", "Ag", "Ag", "Ag", "Ag", "Ag", "Ag", "Ag", "Ag", "Ag", "Ag", "Ag", "Ag", "Ag", "Ag", "Ag", "Ag", "Ag", "Ag", "Ag", "Ag", "Ag", "Ag", "Ag", "Ag", "Ag", "Ag", "Ag", "Ag", "Ag", "Ag", "Ag", "Ag", "Ag", "Ag", "Ag", "Ag", "Ag", "Ag", "Ag", "Ag", "Ag", "Ag", "Ag", "Ag", "Ag", "Ag", "Ag", "Ag", "Ag", "Ag", "Ag", "Ag", "Ag", "Ag", "Ag", "Ag"], "positions_angstrom": [[4.087, 11.842, 12.863], [8.259, 11.844, 12.862], [6.173, 1.182, 12.813], [4.069, 4.817, 12.835], [2.059, 1.135, 12.827], [8.274, 4.813, 12.833], [6.175, 8.265, 12.823], [2.053, 8.339, 12.799], [8.228, -0.03, 12.115], [4.115, -0.031, 12.116], [2.059, 3.567, 12.17], [8.242, 7.138, 12.126], [6.171, 3.582, 12.124], [4.099, 7.141, 12.132], [2.06, 10.691, 12.162], [6.172, 10.652, 12.167], [2.058, 13.056, 11.173], [6.171, 13.033, 11.192], [4.092, 2.384, 11.206], [2.057, 5.955, 11.153], [0.023, 2.383, 11.205], [6.17, 5.93, 11.163], [4.115, 9.49, 11.184], [-0.002, 9.493, 11.181], [4.112, 11.858, 10.469], [0.002, 11.858, 10.468], [6.17, 1.187, 10.457], [4.112, 4.75, 10.457], [2.057, 1.194, 10.438], [0.002, 4.75, 10.455], [6.17, 8.318, 10.442], [2.057, 8.307, 10.42], [-0.009, 0.003, 9.6], [4.123, 0.004, 9.601], [2.057, 3.562, 9.58], [-0.008, 7.128, 9.579], [6.17, 3.542, 9.602], [4.121, 7.128, 9.579], [2.058, 10.681, 9.589], [6.168, 10.684, 9.591], [2.056, 13.06, 8.771], [6.169, 13.06, 8.771], [4.113, 2.374, 8.771], [2.056, 5.936, 8.771], [0.0, 2.374, 8.771], [6.169, 5.936, 8.771], [4.113, 9.498, 8.771], [0.0, 9.498, 8.771], [4.113, 11.872, 7.965], [0.0, 11.872, 7.965], [6.169, 1.187, 7.965], [4.113, 4.749, 7.965], [2.056, 1.187, 7.965], [0.0, 4.749, 7.965], [6.169, 8.311, 7.965], [2.056, 8.311, 7.965], [0.0, 14.247, 7.002], [4.113, 14.247, 7.002], [2.057, 3.562, 7.002], [0.0, 7.123, 7.002], [6.169, 3.562, 7.002], [4.113, 7.123, 7.002], [2.057, 10.685, 7.002], [6.169, 10.685, 7.002], [2.057, 13.059, 6.351], [6.169, 13.059, 6.351], [4.113, 2.374, 6.351], [2.057, 5.936, 6.351], [0.0, 2.374, 6.351], [6.169, 5.936, 6.351], [4.113, 9.498, 6.351], [0.0, 9.498, 6.351], [4.113, 11.872, 5.5], [0.0, 11.872, 5.5], [6.169, 1.187, 5.5], [4.113, 4.749, 5.5], [2.057, 1.187, 5.5], [0.0, 4.749, 5.5], [6.169, 8.31, 5.5], [2.057, 8.31, 5.5], [10.311, 10.008, 14.905], [10.304, 6.888, 15.018], [10.289, 4.147, 14.914], [10.294, 1.196, 15.442], [10.289, 12.748, 14.716], [7.638, 9.614, 14.787], [7.594, 6.769, 14.822], [6.176, 4.359, 14.664], [8.141, 2.504, 14.311], [7.789, 14.102, 14.714], [12.976, 9.609, 14.802], [13.01, 6.767, 14.825], [12.439, 2.504, 14.31], [12.792, -0.149, 14.713], [14.402, 11.949, 14.674], [11.714, 11.226, 16.97], [11.683, 8.364, 17.039], [11.699, 5.492, 17.047], [11.771, 2.718, 17.116], [11.696, -0.273, 17.212], [8.9, 11.222, 16.967], [8.931, 8.368, 17.033], [8.91, 5.498, 17.05], [8.821, 2.721, 17.114], [8.903, -0.277, 17.211], [6.196, 10.879, 17.131], [6.196, 8.113, 16.955], [6.193, 5.3, 17.15], [6.182, 2.125, 16.463], [6.186, -0.57, 17.014], [10.307, 9.699, 19.21], [10.307, 6.85, 19.21], [10.307, 4.0, 19.21], [10.307, 1.151, 19.21], [10.307, 12.548, 19.21], [7.565, 9.699, 19.21], [7.565, 6.85, 19.21], [7.565, 4.0, 19.21], [7.565, 1.151, 19.21], [7.565, 12.548, 19.21], [13.048, 9.699, 19.21], [13.048, 6.85, 19.21], [13.048, 4.0, 19.21], [13.048, 1.151, 19.21], [13.048, 12.548, 19.21], [11.678, 11.124, 21.248], [11.678, 8.274, 21.248], [11.678, 5.425, 21.248], [11.678, 2.575, 21.248], [11.678, -0.274, 21.248], [8.936, 11.124, 21.248], [8.936, 8.274, 21.248], [8.936, 5.425, 21.248], [8.936, 2.575, 21.248], [8.936, -0.274, 21.248], [6.194, 11.124, 21.248], [6.194, 8.274, 21.248], [6.194, 5.425, 21.248], [6.194, 2.575, 21.248], [6.194, -0.274, 21.248]]}, "notes_on_the_results": {"warnings": ["The first layer's atoms have moved sideways against one another by 0.9 Å in rms, so that layer has turned or rearranged under the rest of the film, and the results are for that structure. In PET-MAD this placing takes 2.07 J/m² to part, against a median of 1.93 for all 16."]}, "run_times": ["search of a film's placings with PET-MAD (140 atoms): 138 s on 16 vCPUs (AMD EPYC).", "r²SCAN+rVV10 relaxation of a slab, 6 runs (60 to 140 atoms): 49 to 1,299 s each on 16 vCPUs (AMD EPYC)."]}